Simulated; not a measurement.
{"formula": "Ba3Pd3Sn", "space_group": "Cmcm", "property": "plasma frequency and Fermi velocity", "method": {"name": "r²SCAN", "program": "The DFT code and BoltzTraP2 26.3.1", "known_error": "In our tests on 28 metals, its plasma frequencies missed the measured ones by 13% in the median and were mostly too high, most of all in the magnets Fe and FeSn, at 1.7 and 2.6 times the measured."}, "notes": ["BoltzTraP2 interpolated the bands from 258 irreducible k-points. The sums over the Fermi surface are at 300 K, without spin–orbit coupling. The plasma frequency is Drude's, unscreened. All electrons are taken to have one mean free path λ, which isn't calculated. Correlations that make electrons heavier are left out."], "values": {"plasma_frequency_eV": 2.15, "rms_fermi_velocity_1e5_m_per_s": 2.84, "resistivity_times_mean_free_path_1e-16_ohm_m2": 33.8, "lowest_plasma_frequency_eV": 1.48, "highest_plasma_frequency_eV": 2.94, "resistivity_times_mean_free_path_along_best_axis_1e-16_ohm_m2": 20.8, "resistivity_times_mean_free_path_along_worst_axis_1e-16_ohm_m2": 53.0}, "structure": {"cell": {"a": 4.619, "b": 11.719, "c": 15.063}, "sites": [["Ba", "4c", 0, 0.0019, 0.25], ["Ba", "8f", 0, 0.2804, 0.6033], ["Pd", "4c", 0, 0.3135, 0.25], ["Pd", "8f", 0, 0.433, 0.087], ["Sn", "4a", 0, 0, 0]], "relaxed_in": "r²SCAN", "starting_structure": "a calculated one from the Alexandria database"}, "ground_state": {"method": "r²SCAN", "program": "dft", "energy_above_hull_meV_per_atom": 65, "magnetic_order": "none"}, "notes_on_the_results": {"notes": ["The plasma frequency is 2.94 eV along a, 1.75 along c and 1.48 along b, with a root mean square of 2.15. On their own k-mesh, these sums have 0.64 states per eV and atom at the Fermi level.", "The resistivity times λ is 20.8 × 10⁻¹⁶ Ω m² along a, 45.8 along c and 53.0 along b, with a harmonic mean of 33.8."]}, "run_times": {"this_property": ["r²SCAN single point with band energies, 5 runs (14 atoms, 180 k-points): from 18 s (bands at 48 k-points) to 59 s (bands at 320 k-points) on 16 vCPUs (AMD EPYC), summing to 3.3 min.", "BoltzTraP2, band interpolation and Boltzmann transport, 3 runs (14 atoms, 8 bands): from 3 s (258 irreducible k-points) to 4 s (96 irreducible k-points) on 4 vCPUs (AMD EPYC), summing to 11 s.", "Together these used 53 vCPU-minutes."]}}